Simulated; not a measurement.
{"formula": "InN", "space_group": "P6_3mc", "property": "the electronic and static permittivities, Born charges and optical vibrations at Γ", "method": {"name": "the dielectric response, starting from the crystal as relaxed in r²SCANh", "program": "our DFT code", "as_run": ["Our DFT code calculated the response to a field and the vibrations at Γ by perturbation theory in r²SCANh, for the relaxed crystal."], "in_general": "Perturbation theory gives the electronic permittivity and, except in most magnets, the Born charges. Where it can't take the ground state's functional, another stands in. Harmonic vibrations give the ions' part. Against measurements, r²SCAN's electronic permittivity was typically 5% off (HSE06's 2%), at worst 31% high or 66% low, and the top frequency 3%. Across 120 crystals, r²SCAN's static permittivity was typically 4% off below 20, and 21% above. Our DFT code gives the electrons' response and force constants. A repeat uses VASP. Our own scripts take slopes where runs give only forces or Berry phases, impose symmetry and sum rules, find the modes, and apply Gonze and Lee's formulas."}, "notes": ["Our DFT code calculated the response to a field and the vibrations at Γ by perturbation theory in r²SCANh, for the relaxed crystal."], "caution": "Some of these results are doubtful; see the notes after them.", "structure": {"cell": {"a": 3.537, "c": 5.7}, "sites": [["In", "2b", "1/3", "2/3", 0], ["N", "2b", "1/3", "2/3", 0.3796]], "relaxed_in": "r²SCANh", "starting_structure": "a measured one from the Crystallography Open Database"}, "values": {"electronic_permittivity": null, "static_permittivity": null, "refractive_index": null, "birefringence": null, "lowest_optical_vibration_at_Γ_in_cm⁻¹": null, "highest_vibration_at_Γ_without_the_longitudinal_shift_in_cm⁻¹": null, "highest_vibration_at_Γ_with_the_longitudinal_shift_in_cm⁻¹": null}, "notes_on_the_results": {"notes": ["This tool's values are printed only as calculated, and are too unsure to count as results. The response to a field didn't converge with the k-points of our usual mesh, nor with those of a finer one.", "Electronic permittivity ε∞, with the ions held: 7.52 in the plane of a and b and 7.78 along c, with a mean of 7.61. Well below the gap and above the vibrations, the mean gives a refractive index of 2.758, and the birefringence is 0.047, with the higher index for a field along c.", "Born charges in e, as means over directions: In +2.94, N −2.94. For a shift and a field along c they are +3.04 and −3.04.", "Static permittivity, with the ions free and the cell held: 12.2 in the plane of a and b and 13.6 along c, with a mean of 12.7. Of the 5.05 that the ions add to the mean, 3.10 comes from the vibration at 478 cm⁻¹ (kinetic energy 89% N and 11% In) and 1.95 from that at 449 cm⁻¹ (89% N and 11% In). The polar vibrations' mean frequency, weighted by what each adds and taken over inverse squares, is 466 cm⁻¹.", "Optical vibrations at Γ, without the longitudinal shift, in cm⁻¹: 89 (×2), 229, 449*, 478* (×2), 494 (×2), 589. Those marked * are infrared-active. The lowest one's kinetic energy is 92% In, and the highest one's 100% N. With the field that a long polar wave brings, the highest frequency in any direction is 608 cm⁻¹, and that vibration's kinetic energy is 89% N and 11% In."], "on_the_method": {"caveats": ["This tool's values are printed only as calculated, and are too unsure to count as results."]}}, "run_times": {"this_calculation": ["Our DFT code, r²SCANh DFPT Γ-point phonons with their ground state (4 atoms, 847 k-points): 2.0 min on 32 vCPUs (AMD EPYC).", "Our DFT code, r²SCANh single point (4 atoms, 144 k-points): 6 s on 16 vCPUs (Intel Xeon).", "Our DFT code, r²SCANh DFPT permittivity and Born charges with their ground state (4 atoms, 144 k-points): 76 s on 16 vCPUs (Intel Xeon).", "Our DFT code, r²SCANh DFPT permittivity and Born charges with their ground state (4 atoms, 600 k-points): 2.9 min on 32 vCPUs (Intel Xeon).", "Together these used 3.0 vCPU-hours."]}}